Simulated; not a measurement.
{"formula": "Sr3EuIrO6", "space_group": "R-3c", "property": "electric field gradients and quadrupole couplings", "method": {"name": "r²SCAN", "program": "dft", "known_error": "These runs use the DFT code's usual PAW data, as the ground state did."}, "notes": ["The gradients are for atoms at rest. Vzz is the tensor's principal value of largest size. A coupling is the size of eQVzz/h, for the isotope's tabulated quadrupole moment Q (Stone, IAEA, INDC(NDS)-0833, 2021).", "Spin–orbit coupling is left out, which can move the gradients at and beside Eu and Ir. In our tests it moved some heavy elements' by next to nothing, and Bi's in Bi₂Se₃ by over half.", "The gradients are those of the magnetic state, whose order, uneven filling of the orbitals or slight distortion can give a site a gradient or an asymmetry that the structure's symmetry forbids. Where it makes a site's atoms differ, the largest is given. An NQR line leaves out the hyperfine field of that order, which would split it.", "The remaining notes are on the crystal's structure and ground state.", "r²SCAN puts Eu's filled 4f levels too high, which narrows the gap of a compound of divalent Eu or closes it, and its volume can be 5% too small. It also binds trivalent Eu too weakly, by about 0.6 eV for each Eu atom beyond its usual error, in our test against measurement.", "The ground state's two gaps alone don't show whether spin–orbit coupling has inverted the bands.", "Beside the open 4f shell of trivalent Ce, Eu or Yb, the gap in r²SCAN usually opens at the 4f levels, and was 4 to 8 times too narrow in our tests on five oxides.", "r²SCAN can choose the wrong magnetic order, or give one to a crystal that really has none."], "caution": "The crystal's structure or ground state is in some doubt; see the notes after the results.", "values": {"sites": {"Sr": {"Vzz_1e21_V_per_m2": -4.74, "asymmetry": 0.79, "isotope": "87Sr", "quadrupole_coupling_size_MHz": 35.0, "highest_NQR_line_MHz": 5.52}, "Eu": {"Vzz_1e21_V_per_m2": null}, "Ir": {"Vzz_1e21_V_per_m2": 15.9, "asymmetry": 0.0, "Vzz_axis": "along c", "isotope": "191Ir", "quadrupole_coupling_size_MHz": 315, "highest_NQR_line_MHz": 157}, "O": {"Vzz_1e21_V_per_m2": 8.77, "asymmetry": 0.16, "isotope": "17O", "quadrupole_coupling_size_MHz": 5.43, "highest_NQR_line_MHz": 1.62}}}, "structure": {"cell": {"a": 9.804, "c": 11.527}, "sites": [["Sr", "18e", 0.3684, 0, 0.25], ["Eu", "6a", 0, 0, 0.25], ["Ir", "6b", 0, 0, 0], ["O", "36f", 0.0246, 0.1825, 0.3925]], "relaxed_in": "r²SCAN", "starting_structure": "a guess, made by putting other elements into another crystal's structure, and relaxing or resizing it with learned potentials"}, "ground_state": {"method": "r²SCAN", "program": "dft", "energy_above_hull_meV_per_atom": 0, "magnetic_order": "antiferromagnetic"}, "notes_on_the_results": {"notes": ["In 10²¹ V/m², Vzz comes out as −16.2 (asymmetry 0.00) at Eu. That isn't given as a value, since the f shell isn't half full, and this calculation can't be relied on for which of its orbitals are filled.", "By Löwdin's projections in the DFT code, Ir's d orbitals hold 7.28 electrons, and dxy + dx²−y² − (dxz + dyz)/2 − dz² is +0.22, with z along the axis of Vzz. These counts move charge from anions to cations, so they compare only between sites with like neighbours, and to about 0.03 electron. A positive imbalance makes Vzz more positive, but uneven p orbitals, which aren't counted, often outweigh it.", "The gradient at Ir is less sure than the known error says.", "The remaining notes are on the crystal's structure and ground state.", "Its Eu has a moment of about 6 μB, which marks it as trivalent, or nearly so. The real trivalent ion has no moment in its ground state, since its orbital moment, which is left out here, cancels its spin. r²SCAN also puts its one empty majority-spin 4f level at or just above the Fermi level, which closes any real gap or makes it far too narrow."]}, "run_times": {"this_property": ["r²SCAN single point with electric field gradients (22 atoms, 128 k-points, spin-polarised): 3.1 min on 4 vCPUs (Intel Xeon).", "r²SCAN single point (22 atoms, 128 k-points, spin-polarised): 51 s on 16 vCPUs (Intel Xeon).", "Together these used 26 vCPU-minutes."]}}